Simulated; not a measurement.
{"formula": "Ba2Mg3Ga", "space_group": "R-3m", "property": "orbital make-up of the electronic states", "method": {"name": "r²SCAN, with Löwdin's projections of the states", "program": "our DFT code", "known_error": "In our tests on 61 crystals, our DFT code and VASP agreed within 0.05 eV on a centre and 1 point on a share nine times in ten, but another choice of orbitals often changes a share by 10 to 60% of itself, and typically moves a centre by 0.1 eV, or by 0.3 for an early metal's d and 0.7 for a metal's p."}, "notes": ["Our DFT code projects the states on free atoms' orbitals, made orthogonal by Löwdin's method, and our own script averages over energy, so counts and shares are approximate.", "A shell's centre is the mean energy of the middle 80% of its filled states, over all its element's atoms, and its marks are the means around their 10% and 90% points. Its count includes its share of the bonds, so a formally empty shell has one too.", "Energies are from the Fermi level, and states are counted down to −17 eV. A shell may have gaps between its marks, so its centre is a mean and needn't be a level. Weight in a distant band can pull a mark far out, and the centre too.", "Densities of states are of both spins, and are converged to about 5%, except beside narrow peaks and in dips. Those at the Fermi level are averaged over about 0.1 eV, so beside a steep edge they take in its tail.", "The rest of the states lies in shells that aren't named, such as most elements' outer s, or in no orbital, as between the atoms. Most metals' empty p shells aren't projected on, so their neighbours' counts and shares take in part of that weight.", "The empty d shell of Ba is projected on for the shares, and not for the counts.", "The d shell of Ba is wide enough to take in part of the neighbours' states, so its weight at the Fermi level can be too high.", "These states are calculated without spin–orbit coupling, which would split Ba 5p."], "values": {"filled_shells": {"Ba 5p": {"electrons_per_atom": 6.0, "centre_eV": -13.98, "lower_mark_eV": -14.3, "upper_mark_eV": -13.7}, "Ga 4s": {"electrons_per_atom": 1.8, "centre_eV": -5.54, "lower_mark_eV": -6.3, "upper_mark_eV": -2.5}, "Ga 4p": {"electrons_per_atom": 3.3, "centre_eV": -1.36, "lower_mark_eV": -3.8, "upper_mark_eV": -0.3}}, "states_at_the_fermi_level_per_eV_per_atom": 0.8, "mean_states_per_eV_per_atom_in_ranges_from_the_fermi_level": {"−1.5 to 0 eV": 0.6, "−0.3 to 0 eV": 0.87, "0 to 0.3 eV": 0.7, "0 to 1.5 eV": 0.62}, "shares_at_the_fermi_level_percent": {"Ba 5d": 51, "Ga 4p": 14, "Ga 4s": 1, "the rest": 34}, "states_at_the_fermi_level_per_eV_per_atom_of_its_element": {"Ba 5d": 1.23, "Ga 4s": 0.034, "Ga 4p": 0.67}}, "structure": {"cell": {"a": 6.362, "c": 15.946}, "sites": [["Ba", "6c", 0, 0, 0.3707], ["Mg", "9d", 0.5, 0, 0.5], ["Ga", "3a", 0, 0, 0]], "relaxed_in": "r²SCAN", "starting_structure": "a calculated one from the Alexandria database"}, "ground_state": {"method": "r²SCAN", "program": "our DFT code", "energy_above_hull_meV_per_atom": 66, "magnetic_order": "none"}, "notes_on_the_results": {"notes": ["Within 1.5 eV of the Fermi level the density of states, per eV and atom and averaged over about 0.1 eV, is highest (0.90) at −0.30 eV. It stays above half of that from −0.88 to +0.83 eV. Within 1.5 eV of the Fermi level it is lowest (0.23) at −1.35 eV."]}, "run_times": {"this_property": ["Our DFT code, r²SCAN single point with density of states, 2 runs (6 atoms, 7×7×7 k-mesh, 13×13×13 k-mesh for the density of states): 12 to 13 s each on 16 vCPUs (AMD EPYC).", "Of these, the runs added for the analysis of the shells (methods run: r²SCAN) used 3.5 vCPU-minutes.", "Of these, the runs added for the analysis of the Fermi level (methods run: r²SCAN) used 3.2 vCPU-minutes.", "A calculation may also rest on runs that weren't added for it."]}}